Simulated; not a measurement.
{"formula": "Er3Ru4Si12", "space_group": "Cmce", "property": "electric field gradients and quadrupole couplings", "method": {"name": "r²SCAN", "program": "our DFT code", "known_error": "In our tests on 74 crystals, 83 quadrupole couplings of various elements lay typically 10% from the measured ones, and within 25% four times in five, though small ones can be far off."}, "notes": ["The gradients are for atoms at rest. Vzz is the tensor's principal value of largest size. A coupling is the size of eQVzz/h, for the isotope's tabulated quadrupole moment Q (Stone, IAEA, INDC(NDS)-0833, 2021). A site's number counts its element's sites in the structure's order.", "In our tests on five metals of lanthanides with 4f in the core, each relaxed in both codes, our DFT code's and VASP's gradients at atoms other than the lanthanide and Pt differed by up to a quarter, and small ones and their asymmetries by more.", "Any hyperfine field from the 4f moments of Er is left out.", "The remaining notes are on the crystal's structure and ground state.", "Er is calculated as trivalent, with its 4f electrons held in the core, so their moment and levels are left out. Its PAW file is pslibrary's, regenerated with an added f projector that was set by agreement with VASP."], "caution": "Some of these results are doubtful; see the notes after them.", "values": {"sites": {"Er1": {"Vzz_1e21_V_per_m2": null}, "Er2": {"Vzz_1e21_V_per_m2": null}, "Ru1": {"Vzz_1e21_V_per_m2": -3.9, "asymmetry": 0.26, "Vzz_axis": "along a (towards a neighbouring Si)", "isotope": "101Ru", "quadrupole_coupling_size_MHz": 43.4, "highest_NQR_line_MHz": 12.8}, "Ru2": {"Vzz_1e21_V_per_m2": 4.11, "asymmetry": 0.87, "Vzz_axis": "at 90° to its shortest bond (to Si)", "isotope": "101Ru", "quadrupole_coupling_size_MHz": 45.7, "highest_NQR_line_MHz": 12.3}, "Si1": {"Vzz_1e21_V_per_m2": -2.62, "asymmetry": 0.78}, "Si2": {"Vzz_1e21_V_per_m2": -6.81, "asymmetry": 0.67}, "Si3": {"Vzz_1e21_V_per_m2": -4.08, "asymmetry": 0.54}, "Si4": {"Vzz_1e21_V_per_m2": -4.14, "asymmetry": 0.56}}}, "structure": {"cell": {"a": 18.406, "b": 8.069, "c": 8.073}, "sites": [["Er", "4a", 0, 0, 0], ["Er", "8e", 0.25, 0.2468, 0.25], ["Ru", "8d", 0.1693, 0, 0], ["Ru", "8f", 0, 0.1272, 0.6275], ["Si", "8d", 0.2945, 0, 0], ["Si", "8f", 0, 0.1665, 0.3339], ["Si", "16g", 0.1172, 0.004, 0.7276], ["Si", "16g", 0.1172, 0.2276, 0.5054]], "relaxed_in": "r²SCAN", "starting_structure": "a calculated one from the Materials Project"}, "ground_state": {"method": "r²SCAN", "program": "our DFT code", "energy_above_hull_meV_per_atom": 0, "magnetic_order_without_4f_moments": "none"}, "notes_on_the_results": {"notes": ["In 10²¹ V/m², Vzz comes out as −4.56 (asymmetry 0.04) at Er1 and +8.51 (asymmetry 0.09) at Er2. That isn't given as a value, since the 4f electrons are frozen as a round shell, which leaves out their own gradient.", "By Löwdin's projections, Ru1's d orbitals hold 7.62 electrons, and dxy + dx²−y² − (dxz + dyz)/2 − dz² is −0.10, with z along the axis of Vzz; Ru2's d orbitals hold 7.61 electrons, and dxy + dx²−y² − (dxz + dyz)/2 − dz² is +0.08, with z along the axis of Vzz. These counts move charge from anions to cations, so they compare only between sites with like neighbours, and to about 0.03 electron. A positive imbalance makes Vzz more positive, but uneven p orbitals, which aren't counted, often outweigh it.", "At Si1, Si2, Si3 and Si4, a coarser mesh of k-points may change the gradient by up to a quarter, or by 0.04 × 10²¹ V/m² where it is small.", "Where the asymmetry is near 1, Vzz's sign and axis say little."]}, "run_times": {"this_property": ["Our DFT code, r²SCAN single point with electric field gradients, 2 runs (38 atoms): 21 s (90 k-points) and 38 s (200 k-points) on 16 vCPUs (AMD EPYC).", "Our DFT code, r²SCAN single point (38 atoms, 144 k-points): 48 s on 16 vCPUs (AMD EPYC).", "Together these used 29 vCPU-minutes."]}}